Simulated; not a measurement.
{"formula": "Y2Rh4AlGe3", "space_group": "P-4m2", "property": "optical response and colour of a metal", "method": {"name": "r²SCAN", "program": "dft", "known_error": "In our tests on 21 metals, its reflectance near 633 nm missed the measured one by 4 percentage points in the median, but by 19 to 28 in copper, TiN and AuAl₂, and in an earlier test by 38 in VN."}, "notes": ["The spectrum is that of independent particles, without local fields or spin–orbit coupling. The free electrons' damping isn't calculated, but taken as 0.1 eV. The transitions between bands are smeared by 0.1 eV, and their lifetimes, which would smooth peaks and dips, are left out.", "A reflectance is a flat surface's at normal incidence, and the colour is that of its mirror reflection in daylight. They and ε are means over polarisations. The film is free-standing and has that mean ε, and the sunlight is AM1.5G. The sphere is far smaller than the wavelength, and a value for a range is a mean over photon energy. The dip is the lowest clear local minimum from 390 to 750 nm, and its place is only rough.", "The lowest plasmon is taken as the first energy at which ε₁ rises through zero with an ε₂ under 2, or under 5 if that zero is sharp. The strongest peak of energy loss can lie far higher. Over 8 eV ε₁ often grazes zero, so the plasmon can be many eV wide, and another zero could have counted. Its energy hasn't been tested against measurement."], "structure": {"cell": {"a": 4.128, "c": 10.256}, "sites": [["Y", "2g", 0, 0.5, 0.25], ["Rh", "1a", 0, 0, 0], ["Rh", "1b", 0.5, 0.5, 0], ["Rh", "2g", 0, 0.5, 0.6343], ["Al", "1c", 0.5, 0.5, 0.5], ["Ge", "1d", 0, 0, 0.5], ["Ge", "2g", 0, 0.5, 0.8696]], "relaxed_in": "r²SCAN", "starting_structure": "a calculated one from the Alexandria database"}, "values": {"unscreened_plasma_energy_of_free_electrons_eV": 4.08, "least_unscreened_plasma_energy_over_polarisations_eV": 3.14, "polarisation_of_plasmon_and_onset": "across c", "lowest_plasmon_eV": 17.3, "interband_onset_eV": null, "reflectance_percent": {"450 nm": 47, "550 nm": 47, "633 nm": 53, "650 nm": 53}, "permittivity_at_633_nm": {"ε1": -1.1, "ε2": 14}, "dip_in_reflectance": {"wavelength_nm": 560, "reflectance_percent": 47}, "interband_ε2": {"0.5 eV": 65, "0.75 eV": 43, "1 eV": 35, "1.25 eV": 23, "1.5 eV": 19, "2 eV": 14, "3 eV": 10, "5 eV": 6.9}, "plasmonic_quality_−ε1/ε2_at_633_nm": 0.08, "colour_CIELAB": {"L*": 76, "a*": 1, "b*": 1, "C*": 1}, "sunlight_absorbed_by_an_opaque_piece_percent": 41, "daylight_through_a_10_nm_film_percent": 30, "width_of_hyperbolic_range_eV": 0.0, "absorption_of_a_small_sphere_in_water_um2_per_um3": {"400 to 700 nm": 20, "700 to 1350 nm": 6.2}, "mean_interband_ε2_from_800_to_2500_nm": 34}, "ground_state": {"method": "r²SCAN", "program": "dft", "energy_above_hull_meV_per_atom": 70, "magnetic_order": "none"}, "notes_on_the_results": {"notes": ["The free electrons' plasma energy is 4.08 eV (4.5 across c and 3.1 along c). The plasmon is given for light polarised across c, where the crystal conducts best. That polarisation's ε₁ first rises through zero at 1.78 eV, but with an ε₂ of 15 that is too damped to count as a plasmon. The lowest zero that is sharp, or has little loss, is the plasmon at 17.30 eV.", "For light polarised across c, the ε₂ of the transitions between bands is already over 1 at 0.3 eV, the lowest energy that is looked at, so no onset is given. A clear window, in which it stays under 1 just above the plasmon, is looked for only where the plasmon lies under 5 eV.", "At 633 nm, by axis, ε is 1.3 + 17i across c and −6.0 + 9.3i along c. Depending on the polarisation, it reflects 50% across c and 58% along c, a contrast of 9 points by the unrounded values.", "The absorption of a small sphere of it in water has no strong, clear peak between 0.5 and 5 eV, but rises to 52 μm² per μm³ by 5 eV. The sphere's plasmon needs ε₁ near −3.5 and a small ε₂.", "From 4.86 eV to 5.97 eV, ε₁ is negative for one polarisation and positive for another, and that is the widest of several such stretches. But to count as hyperbolic it has to be larger in size than ε₂ in both, and no such range is 0.05 eV wide. Within that stretch it comes nearest at 5.16 eV, where ε is 1.6 + 6.1i across c and −1.3 + 7.6i along c."]}, "run_times": {"this_property": ["r²SCAN single point with independent-particle optics (10 atoms, 384 k-points, 192-point k-mesh for the optics, 153 bands, k·p interpolation between the k-points): 2.2 min on 4 vCPUs (AMD EPYC)."]}}